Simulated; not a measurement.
{"formula": "Li2O", "space_group": "Fm-3m", "property": "the elastic constants, and the bulk, shear and Young's moduli", "method": {"name": "small strains, starting from the crystal as relaxed in LAK", "program": "VASP 6.6.1", "run_in": "LAK", "as_run": ["VASP left the PAW compensation charge out of the functional (LNOAUGXC), except in each run's rough start in PBEsol.", "VASP strained the relaxed crystal, in LAK."], "in_general": "The cell is strained slightly along each independent direction, its atoms are relaxed, and the elastic constants are read from the stresses, in the ground state's own method and magnetic order. The moduli are Hill's means for a dense polycrystal at 0 K. They say how a perfect crystal gives at first, and nothing of when it yields or breaks. Our DFT code, VASP or ABINIT gives the forces and stresses, and our own scripts fit the constants to them. Outside our DFT code they also relax the atoms, and they correct VASP's stress for its cutoff."}, "notes": ["VASP strained the relaxed crystal, in LAK."], "structure": {"cell": {"a": 4.597}, "sites": [["Li", "8c", 0.25, 0.25, 0.25], ["O", "4a", 0, 0, 0]], "relaxed_in": "LAK", "starting_structure": "a measured one from the Crystallography Open Database"}, "values": {"bulk_modulus_in_GPa": 87, "shear_modulus_in_GPa": 75, "Young's_modulus_in_GPa": 176}, "notes_on_the_results": {"notes": ["Elastic constants in GPa (atoms relaxed under strains of about 1%): C₁₁ = 220, C₁₂ = 20.6, C₄₄ = 62.4.", "A polycrystal, by Hill's mean: bulk modulus 87.1 GPa, shear modulus 75.4 GPa, Young's modulus 176 GPa, Poisson's ratio 0.16.", "VASP left the PAW compensation charge out of the functional (LNOAUGXC), except in each run's rough start in PBEsol. The crystal was first relaxed again with that setting, which made its volume 1.1% smaller. This calculation doesn't test the error that LNOAUGXC itself brings.", "Each strained cell's stress is from a further run on its relaxed atoms, which was restarted until that stress changed by under 0.004 GPa."]}, "run_times": {"this_calculation": ["VASP, LAK single point for the elastic constants, 4 runs (3 atoms): from 57 s (9×9×9 k-mesh) to 3.0 min (9×9×9 k-mesh, restarted until its stress was steady) on 4 vCPUs, summing to 7.6 min.", "The learned potential PET-OMat, finite-difference Hessian to precondition DFT's relaxation for the elastic constants, 3 runs (3 atoms): 13 to 15 s each on 4 vCPUs, summing to 42 s.", "VASP, LAK relaxation for the elastic constants (3 atoms, 6×6×6 k-mesh, 3 steps): 2.2 min on 4 vCPUs (AMD EPYC).", "VASP, LAK relaxation in a fixed cell for the elastic constants, 2 runs (3 atoms, 9×9×9 k-mesh, 2 steps): 2.9 to 3.3 min each on 4 vCPUs (Intel Xeon).", "Together these used 66 vCPU-minutes."]}}